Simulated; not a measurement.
{"material": "amorphous Hf₄₂Ti₃₁Ta₂₇ oxide", "family": "amorphous high-κ oxides", "design": {"base": "Hf", "second": "Ta", "second_percent": 27, "third": "Ti", "third_percent": 31, "fourth": null, "fourth_percent": 0, "nitrogen": 0}, "nominal_atomic_percent": {"Hf": 13.4, "O": 68.1, "Ta": 8.61, "Ti": 9.89}, "method": "One cell of this glass, which learned potentials quenched from the melt and DFT then relaxed. One cell's values scatter about the glass's. Springs kept the hot anions from pairing. So fast a quench leaves more disorder than a real glass has, and the composition may really crystallise or unmix. VASP then calculated the cells in r²SCAN+rVV10 at one k-point, without spin. A learned potential proposes how the ions follow a strain or a field, and directions in which it slides are pinned. That can leave one cell's modulus a fifth too high. The moduli are Voigt's averages, an upper bound. Neighbours are counted within 1.32 times the cation's usual distance to its three nearest anions, and their means are over the cations. The mean bond length averages each kind of bond's median. The formation energy is from the elements' crystals and molecules, with no correction. The electrons' responses are plain r²SCAN's. The spectrum is of independent electrons on a finer mesh, with the empty bands raised by HSE06's shift. Tauc's line is fitted where α is 30,000 to 200,000 per cm, and no gap is given where it ends well below the cells' lowest transitions. The index is at 633 nm, from ε∞ in a finite field, with that spectrum's dispersion.", "check_against_measurements": {"summary": "Against measurements on dense films and bulk glasses of oxides and oxynitrides, this method's mean error, and its root-mean-square error in a change, were: density 1% low and 5% (45 cases); Young's modulus 18% low and 21% (29 cases); index 1% high and 3% (34 cases); dielectric constant κ 3% low and 37% (76 cases); Tauc gap 13% low and 23% (31 cases, and 1 with no value). Over amorphous materials of all sorts, they were 1% high and 2% for 50 bond lengths, and 1% high and 13% for 53 coordination numbers. No formation energy or thermal conductivity was compared.", "properties": {"density": {"bar": "met", "least_change_taken_as_resolved": "12%"}, "Young's modulus": {"bar": "missed, with an error in a change of 21% (23% among films), against a bar of 11% and 64% for predicting no change", "least_change_taken_as_resolved": "26%"}, "refractive index": {"bar": "missed, with an error in a change of 4.1% among films, against a bar of 3.5% and 19% for predicting no change", "least_change_taken_as_resolved": "7%"}, "dielectric constant κ": {"bar": "missed, with an error in a change of 37% (45% among films), against a bar of 15% and 90% for predicting no change", "least_change_taken_as_resolved": "57%"}, "Tauc gap": {"bar": "missed, with an error in a change of 23%, against a bar of 9% and 39% for predicting no change", "least_change_taken_as_resolved": "26%"}, "mean bond length": {"bar": "missed, with an error in a change of 2.7% among films, against a bar of 2% and 22% for predicting no change", "least_change_taken_as_resolved": "4%"}, "mean coordination number": {"bar": "missed, with an error in a change of 13% (15% among films), against a bar of 10% and 69% for predicting no change", "least_change_taken_as_resolved": "17%"}}}, "atoms_in_the_cell": {"Hf": 13, "O": 69, "Ta": 10, "Ti": 9}, "density_g_per_cm3": 7.468, "youngs_modulus_gpa": 119.059, "mean_coordination": 6.0, "mean_bond_length_angstrom": 2.03, "formation_energy_ev_per_atom": -3.357, "static_dielectric_constant": 19.773, "refractive_index": 2.171, "tauc_gap_ev": 4.296, "bulk_modulus_gpa": 118.659, "shear_modulus_gpa": 44.666, "electronic_dielectric_constant": 4.522, "hse06_gap_between_levels_at_gamma_ev": 4.253, "failures": [], "structure_from_the_learned_potential": {"cubic_cell_side_angstrom": 10.83, "positions_angstrom": {"Hf": [[8.058, 2.684, 3.586], [5.082, 0.971, 1.382], [10.004, 3.436, 8.723], [5.503, 0.722, 4.51], [3.112, 10.564, 7.296], [8.093, 0.134, 6.905], [5.866, 8.599, 1.731], [1.284, 5.607, 7.017], [6.721, 3.222, 6.621], [2.054, 1.176, 2.765], [9.656, 7.695, 7.851], [1.198, 6.875, 9.93], [9.394, 8.651, 0.71]], "O": [[8.534, 1.998, 9.949], [5.665, 7.172, 9.349], [1.553, 9.917, 2.994], [0.445, 0.927, 3.94], [7.159, 9.701, 8.273], [7.933, 4.083, 5.261], [1.932, 2.214, 5.32], [8.537, 8.281, 6.172], [9.628, 10.786, 5.332], [0.748, 5.347, 4.957], [0.068, 3.527, 6.786], [3.918, 8.207, 1.767], [2.958, 6.646, 6.383], [2.845, 0.045, 1.121], [5.463, 10.069, 0.205], [6.779, 6.339, 4.718], [2.143, 3.408, 2.577], [3.381, 1.582, 7.758], [3.638, 4.397, 5.125], [5.061, 2.43, 5.709], [3.976, 1.416, 3.093], [4.057, 1.525, 10.462], [7.423, 1.632, 5.342], [5.536, 10.246, 2.798], [9.939, 2.881, 4.539], [0.286, 5.079, 8.856], [10.686, 4.781, 2.335], [0.036, 8.072, 4.36], [4.39, 9.557, 8.457], [6.714, 10.137, 5.456], [10.102, 7.698, 9.914], [5.284, 3.584, 8.68], [2.713, 4.055, 7.472], [7.218, 8.275, 3.304], [2.239, 3.214, 10.254], [9.117, 6.979, 1.938], [7.527, 4.356, 2.49], [0.851, 7.459, 7.873], [5.826, 5.219, 6.938], [9.09, 1.784, 2.048], [7.437, 8.626, 0.286], [2.809, 5.947, 8.991], [4.369, 6.444, 3.901], [6.932, 1.595, 7.915], [2.062, 6.248, 2.926], [4.772, 4.182, 2.436], [9.675, 9.782, 7.976], [4.504, 4.923, 10.828], [5.417, 7.913, 6.26], [9.688, 1.47, 7.357], [0.553, 7.892, 1.598], [6.284, 6.434, 1.649], [6.181, 2.569, 0.464], [1.87, 10.625, 9.18], [0.966, 1.702, 1.068], [3.943, 10.737, 5.547], [10.032, 10.529, 10.743], [7.075, 4.678, 10.293], [8.022, 6.693, 8.444], [6.449, 1.732, 2.917], [9.31, 5.976, 4.11], [9.455, 9.788, 2.481], [10.25, 3.52, 0.023], [2.213, 8.448, 10.531], [0.307, 1.744, 9.37], [1.571, 5.485, 0.481], [8.02, 3.926, 8.16], [1.08, 0.171, 6.788], [9.897, 5.935, 6.764]], "Ta": [[10.602, 9.858, 3.873], [0.056, 1.722, 5.721], [0.184, 6.525, 3.06], [4.611, 6.243, 5.734], [3.514, 4.256, 9.364], [6.98, 8.243, 5.249], [9.879, 1.543, 0.416], [7.694, 6.204, 3.007], [3.282, 4.839, 3.339], [5.884, 9.051, 9.401]], "Ti": [[2.341, 8.917, 1.417], [6.872, 2.815, 9.581], [6.663, 5.697, 8.719], [5.941, 4.58, 1.051], [2.336, 1.213, 10.376], [0.917, 3.983, 1.085], [9.819, 4.731, 5.427], [0.173, 0.128, 8.444], [3.318, 2.75, 6.323]]}}, "structure_relaxed_by_dft": {"cubic_cell_side_angstrom": 10.8, "positions_angstrom": {"Hf": [[8.034, 2.669, 3.576], [5.07, 0.977, 1.39], [9.976, 3.426, 8.698], [5.49, 0.722, 4.499], [3.085, 10.52, 7.279], [8.079, 0.128, 6.887], [5.857, 8.577, 1.726], [1.289, 5.58, 6.984], [6.712, 3.215, 6.612], [2.049, 1.196, 2.778], [9.633, 7.657, 7.826], [1.212, 6.852, 9.889], [9.378, 8.622, 0.692]], "O": [[8.517, 1.968, 9.905], [5.627, 7.147, 9.344], [1.543, 9.897, 2.982], [0.433, 0.926, 3.927], [7.15, 9.661, 8.243], [7.909, 4.084, 5.241], [1.939, 2.199, 5.282], [8.535, 8.268, 6.146], [9.594, 10.77, 5.318], [0.754, 5.32, 4.933], [0.086, 3.498, 6.772], [3.911, 8.184, 1.749], [2.948, 6.639, 6.361], [2.848, 0.064, 1.124], [5.456, 10.062, 0.21], [6.738, 6.319, 4.718], [2.116, 3.398, 2.586], [3.358, 1.576, 7.75], [3.63, 4.386, 5.11], [5.058, 2.434, 5.687], [3.971, 1.422, 3.098], [4.044, 1.582, 10.448], [7.407, 1.633, 5.33], [5.519, 10.212, 2.804], [9.908, 2.874, 4.535], [0.298, 5.065, 8.83], [10.626, 4.758, 2.332], [0.038, 8.042, 4.341], [4.379, 9.548, 8.448], [6.689, 10.116, 5.452], [10.074, 7.649, 9.876], [5.288, 3.543, 8.639], [2.698, 4.031, 7.446], [7.202, 8.247, 3.297], [2.201, 3.214, 10.238], [9.088, 6.963, 1.931], [7.503, 4.336, 2.48], [0.861, 7.436, 7.839], [5.796, 5.201, 6.927], [9.061, 1.762, 2.049], [7.416, 8.6, 0.275], [2.825, 5.919, 8.965], [4.352, 6.433, 3.874], [6.911, 1.577, 7.894], [2.045, 6.26, 2.903], [4.738, 4.159, 2.415], [9.649, 9.746, 7.942], [4.502, 4.905, 10.775], [5.399, 7.906, 6.258], [9.657, 1.465, 7.354], [0.54, 7.878, 1.567], [6.261, 6.412, 1.644], [6.178, 2.563, 0.471], [1.868, 10.594, 9.159], [0.955, 1.695, 1.077], [3.915, 10.729, 5.534], [10.035, 10.483, 10.669], [7.067, 4.656, 10.266], [7.979, 6.68, 8.409], [6.43, 1.725, 2.907], [9.277, 5.97, 4.108], [9.413, 9.768, 2.458], [10.207, 3.504, 0.025], [2.216, 8.442, 10.49], [0.325, 1.743, 9.35], [1.56, 5.475, 0.485], [8.003, 3.905, 8.139], [1.069, 0.168, 6.772], [9.875, 5.89, 6.759]], "Ta": [[10.563, 9.831, 3.856], [0.067, 1.709, 5.716], [0.169, 6.521, 3.033], [4.605, 6.233, 5.718], [3.505, 4.214, 9.324], [6.965, 8.232, 5.24], [9.855, 1.531, 0.413], [7.665, 6.182, 3.008], [3.261, 4.846, 3.33], [5.878, 9.025, 9.385]], "Ti": [[2.342, 8.907, 1.401], [6.856, 2.785, 9.551], [6.623, 5.685, 8.713], [5.927, 4.563, 1.048], [2.327, 1.225, 10.346], [0.904, 3.973, 1.092], [9.786, 4.71, 5.401], [0.159, 0.12, 8.452], [3.321, 2.73, 6.3]]}}, "run_times": ["melt and quench on the learned potential PET-MAD-S 1.6 (with VASP's single points, to correct its pressure), 6 runs (97 to 101 atoms): 7,148 to 10,676 s each on 4 vCPUs (AMD EPYC).", "r²SCAN+rVV10 relaxation in VASP, 6 runs (97 to 101 atoms): 486 to 4,263 s each on 16 vCPUs (AMD EPYC, Intel Xeon).", "r²SCAN response to a field in VASP, 4 runs (97 to 101 atoms): 903 to 2,137 s each on 16 vCPUs (AMD EPYC, Intel Xeon).", "r²SCAN+rVV10 force constants in VASP, 4 runs (97 to 101 atoms): 569 to 2,149 s each on 16 vCPUs (AMD EPYC, Intel Xeon).", "r²SCAN+rVV10 elastic constants in VASP, 5 runs (97 to 101 atoms): 926 to 1,771 s each on 16 vCPUs (AMD EPYC, Intel Xeon).", "HSE06 levels in VASP, 4 runs (97 to 101 atoms): 177 to 321 s each on 16 vCPUs (AMD EPYC).", "r²SCAN optical spectrum in VASP, 4 runs (97 to 101 atoms): 550 to 977 s each on 16 vCPUs (AMD EPYC, Intel Xeon).", "r²SCAN+rVV10 elastic constants in VASP, with no result: 1,001 s on 16 vCPUs (Intel Xeon)."]}